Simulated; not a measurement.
{"formula": "Y2Ir2Zn15", "space_group": "R-3m", "property": "Mössbauer parameters", "of": {"nucleus": "193Ir"}, "method": {"name": "r²SCAN", "program": "dft", "known_error": "These runs use's own PAW data, which differ from the ground state's."}, "notes": ["Spin–orbit coupling is left out, which can move the gradients at and beside Ir. In our tests it moved some heavy elements' by next to nothing, and Bi's in Bi₂Se₃ by over half."], "values": {"sites": {"Ir": {"isomer_shift_mm_per_s": -0.69, "quadrupole_splitting_mm_per_s": -0.26}}}, "structure": {"cell": {"a": 8.879, "c": 12.865}, "sites": [["Y", "6c", 0, 0, 0.3327], ["Ir", "6c", 0, 0, 0.1094], ["Zn", "9d", 0.5, 0, 0.5], ["Zn", "18f", 0.2827, 0, 0], ["Zn", "18h", 0.1656, 0.8344, 0.4836]], "relaxed_in": "r²SCAN", "starting_structure": "a calculated one from the Alexandria database"}, "ground_state": {"method": "r²SCAN", "program": "dft", "energy_above_hull_meV_per_atom": 41, "magnetic_order": "none"}, "notes_on_the_results": {"notes": ["The parameters are for atoms at rest. Velocities are for the γ ray of 73 keV. The splitting has the sign of eQVzz, for the ground level's tabulated quadrupole moment Q of +751 mb (Stone, IAEA, INDC(NDS)-0833, 2021).", "At Ir, a coarser mesh of k-points changes the quadrupole splitting by 0.08 mm/s.", "So its gradient, in 10²¹ V/m², isn't given as a value: Vzz = −1.71 along c (along its bonds to Ir and Y) and η = 0.", "By Löwdin's projections in the DFT code, Ir's d orbitals hold 8.49 electrons, and dxy + dx²−y² − (dxz + dyz)/2 − dz² is +0.05, with z along the axis of Vzz. These counts move charge from anions to cations, so they compare only between sites with like neighbours, and to about 0.03 electron. A positive imbalance makes Vzz more positive, but uneven p orbitals, which aren't counted, often outweigh it.", "The isomer shift is against Ir metal, from the density at the nucleus by a straight line that is fitted to the measured shifts of 7 sites. So few sites make the known error itself unsure, and five of them are complex ions, which we calculated in salts of our own choice."]}, "run_times": {"this_property": ["r²SCAN single point with electric field gradients (19 atoms, 686 k-points): 80 s on 4 vCPUs (Intel Xeon).", "r²SCAN single point with electric field gradients on a coarser k-mesh as a check (19 atoms, 400 k-points): 96 s on 4 vCPUs (Intel Xeon).", "r²SCAN single point (19 atoms, 400 k-points): 34 s on 16 vCPUs (Intel Xeon).", "Together these used 21 vCPU-minutes."]}}